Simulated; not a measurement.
{"formula": "Cr2RuN", "space_group": "R3m", "property": "electric field gradients and quadrupole couplings", "method": {"name": "r²SCAN", "program": "dft", "known_error": "In our tests on 74 crystals, none a known magnet or with a U, 83 quadrupole couplings lay typically 10% from the measured ones, but small ones can be far off, and in four salts with nearly degenerate d orbitals Fe's Mössbauer splittings were mostly 1.6 to 3 times too large."}, "notes": ["The gradients are for atoms at rest. Vzz is the tensor's principal value of largest size. A coupling is the size of eQVzz/h, for the isotope's tabulated quadrupole moment Q (Stone, IAEA, INDC(NDS)-0833, 2021). A site's number counts its element's sites in the structure's order.", "The gradients are those of the magnetic state, whose order, uneven filling of the orbitals or slight distortion can give a site a gradient or an asymmetry that the structure's symmetry forbids. Where it makes a site's atoms differ, the largest is given. An NQR line leaves out the hyperfine field of that order, which would split it.", "The remaining notes are on the crystal's structure and ground state.", "A non-collinear magnetic order, of which none was calculated, may be lower.", "r²SCAN can give a metal moments that are too large, or that the real one lacks, and can choose the wrong order.", "r²SCAN puts the magnetic metals Cr, Fe and Co too low in energy beside many of their compounds, so this crystal's energy above the hull may be too high."], "caution": "Some of these results are doubtful; see the notes after them.", "structure": {"cell": {"a": 2.757, "c": 19.9}, "sites": [["Cr", "3a", 0, 0, 0], ["Cr", "3a", 0, 0, 0.2114], ["Ru", "3a", 0, 0, 0.4408], ["N", "3a", 0, 0, 0.6042]], "relaxed_in": "r²SCAN", "starting_structure": "a calculated one from the Alexandria database"}, "values": {"sites": {"Cr1": {"Vzz_1e21_V_per_m2": -1.87, "asymmetry": 0.96, "isotope": "53Cr", "quadrupole_coupling_size_MHz": 6.78, "highest_NQR_line_MHz": 3.87}, "Cr2": {"Vzz_1e21_V_per_m2": -2.62, "asymmetry": 0.76, "isotope": "53Cr", "quadrupole_coupling_size_MHz": 9.51, "highest_NQR_line_MHz": 5.19}, "Ru": {"Vzz_1e21_V_per_m2": -3.06, "asymmetry": 0.71, "isotope": "101Ru", "quadrupole_coupling_size_MHz": 34.0, "highest_NQR_line_MHz": 9.44}, "N": {"Vzz_1e21_V_per_m2": 0.67, "asymmetry": 0.13, "Vzz_axis": "at 46° to its shortest bond (to Cr)", "isotope": "14N", "quadrupole_coupling_size_MHz": 0.333, "highest_NQR_line_MHz": 0.26}}}, "ground_state": {"method": "r²SCAN", "program": "dft", "energy_above_hull_meV_per_atom": 138, "magnetic_order": "antiferromagnetic"}, "notes_on_the_results": {"notes": ["By Löwdin's projections, N's p orbital along the axis of Vzz holds 1.40 electrons, and the two across it 1.42 each on average. These counts move charge from anions to cations, so they compare only between sites with like neighbours, and to about 0.03 electron. In our tests an imbalance of under 0.2 electron followed the gradient poorly.", "At Cr1, Cr2 and Ru, a coarser mesh of k-points may change the gradient by up to a quarter, or by 0.04 × 10²¹ V/m² where it is small.", "Where the asymmetry is near 1, Vzz's sign and axis say little.", "The remaining notes are on the crystal's structure and ground state.", "In its magnetic order, a distortion strains the crystal by up to 1.3% and shifts atoms by up to 0.06 Å, which is averaged out in the structure that is given."]}, "run_times": {"this_property": ["r²SCAN single point with electric field gradients, 2 runs (8 atoms, spin-polarised): 2.0 min (2,100 k-points) and 6.0 min (4,536 k-points) on 16 vCPUs (Intel Xeon).", "r²SCAN single point (8 atoms, 3,136 k-points, spin-polarised): 3.8 min on 16 vCPUs (Intel Xeon).", "Together these used 3.2 vCPU-hours."]}}